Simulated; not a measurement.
{"material": "amorphous Hf₀.₈La₀.₂O₁.₉ on GaN", "family": "amorphous insulators on GaN and silicon carbide", "design": {"channel": "GaN", "host": "Hf", "guest": "La", "share": 0.2, "nitrogen": 0}, "what": "one periodic stack of amorphous Hf₀.₈La₀.₂O₁.₉ and GaN(0001), with two interfaces", "formula": "Ga120Hf32La8H18N120O85", "method": "Quenched from the melt with the learned potential PET-MAD, and partly relaxed in r²SCAN with the channel's inner planes held. The barriers use this stack's line-up, HSE06 edges for the channel, and dielectric-dependent PBE0 edges for the vibrating glass. The channel is two mirrored halves, whose backs are capped with hydrogen and face each other across a gap.", "check_against_measurements": {"summary": "Barriers for holes were compared with 18 photoemission values from three groups, mostly of simple oxides on GaN. A change of insulator within one group's values was 0.63 eV off, against 1.03 eV for predicting no change, but among the metal oxides alone it was hardly better than predicting no change. Barriers for electrons failed the same check (1.6 eV off, no better than no change), and oxynitrides, the interface's own dipole and the other properties are unchecked.", "properties": {"barrier for holes": {"bar": "missed, with an error in a change of 0.63 eV, where 0.5 was allowed and predicting no change gives 1.03", "least_change_taken_as_resolved": "0.65 eV"}}, "failed": {"barrier for electrons": "an error in a change of 1.63 eV, against a bar of 0.50 and 1.60 for predicting no change"}}, "known_limit": "Against 12 measured cases on GaN and SiC, ten of this method's conduction edges were within about 0.8 eV, as often high as low. MgO's was about 3 eV too low, and that of an oxide of Al and Ti 1.5 eV too high. So a change in the barrier for electrons between insulators was no better than predicting none.", "caveats": ["By our own rule, a cell is partly crystallised if its cations' strongest Bragg peak is over half a perfect crystal's. Glassy ones have 0.15 to 0.4 of it, and some lie between.", "The hybrid's gaps of these glasses can miss those of real films by about 2 eV either way. Silica's is 9.9 eV against a measured 8.9 (Afanas'ev and Stesmans, 2000), and MgO's barriers on GaN are 2.3 eV for holes and 0.1 for electrons, against a measured 1.2 and 2.8 (Supardan and colleagues, 2019)."], "against_photoemission": "This very pair wasn't compared. In the check's HfO₂ on GaN, the barrier for holes is 0.31 eV above the median of 2 series of measurements (whose values span 1.3 eV). This design may miss by another amount.", "quench_ps": 13.8, "partly_crystallised": false, "strongest_bragg_peak_of_the_cations": 0.315, "barriers_ev": {"electrons": 2.332, "holes": 0.731}, "r2scan_gap_at_one_k_point_ev": 2.058, "largest_force_left_ev_angstrom": 0.1, "structure_from_learned_potential": {"lattice_angstrom": [[9.567, 5.524, 0.0], [-9.567, 5.524, 0.0], [0.0, 0.0, 47.2]], "sites_fractional": [["Ga", 0.9982, 0.505, 0.5961], ["Ga", 0.1621, 0.8336, 0.5947], ["Ga", 0.9925, 0.0027, 0.5979], ["Ga", 0.1644, 0.3322, 0.5866], ["Ga", 0.3257, 0.6663, 0.594], ["Ga", 0.3332, 0.1648, 0.5964], ["Ga", 0.4905, 0.4911, 0.5967], ["Ga", 0.6599, 0.8346, 0.595], ["Ga", 0.4942, 0.9995, 0.5931], ["Ga", 0.662, 0.3333, 0.5941], ["Ga", 0.8295, 0.6671, 0.5877], ["Ga", 0.8254, 0.1652, 0.596], ["N", 0.1608, 0.668, 0.5803], ["N", 0.3279, 0.9993, 0.5803], ["N", 0.1633, 0.1633, 0.5819], ["N", 0.3308, 0.5008, 0.5803], ["N", 0.4949, 0.8319, 0.5802], ["N", 0.4949, 0.3307, 0.5806], ["N", 0.6582, 0.6633, 0.5828], ["N", 0.8278, 0.0006, 0.5813], ["N", 0.664, 0.1667, 0.5804], ["N", 0.8306, 0.5007, 0.5805], ["N", 0.9941, 0.8378, 0.5813], ["N", 0.995, 0.3319, 0.5818], ["Ga", 0.166, 0.6671, 0.5395], ["Ga", 0.333, 0.0002, 0.5395], ["Ga", 0.1667, 0.1638, 0.5394], ["Ga", 0.3352, 0.5021, 0.5387], ["Ga", 0.4996, 0.8337, 0.5393], ["Ga", 0.499, 0.3325, 0.5398], ["Ga", 0.6637, 0.6663, 0.5394], ["Ga", 0.8329, 0.0005, 0.5401], ["Ga", 0.6664, 0.1663, 0.5394], ["Ga", 0.8331, 0.4984, 0.5388], ["Ga", 0.0013, 0.8358, 0.5392], ["Ga", 0.9969, 0.3328, 0.5392], ["N", 0.0, 0.5, 0.5259], ["N", 0.1667, 0.8333, 0.5259], ["N", 0.0, 0.0, 0.5259], ["N", 0.1667, 0.3333, 0.5259], ["N", 0.3333, 0.6667, 0.5259], ["N", 0.3333, 0.1667, 0.5259], ["N", 0.5, 0.5, 0.5259], ["N", 0.6667, 0.8333, 0.5259], ["N", 0.5, 0.0, 0.5259], ["N", 0.6667, 0.3333, 0.5259], ["N", 0.8333, 0.6667, 0.5259], ["N", 0.8333, 0.1667, 0.5259], ["Ga", 0.0, 0.5, 0.4844], ["Ga", 0.1667, 0.8333, 0.4844], ["Ga", 0.0, 0.0, 0.4844], ["Ga", 0.1667, 0.3333, 0.4844], ["Ga", 0.3333, 0.6667, 0.4844], ["Ga", 0.3333, 0.1667, 0.4844], ["Ga", 0.5, 0.5, 0.4844], ["Ga", 0.6667, 0.8333, 0.4844], ["Ga", 0.5, 0.0, 0.4844], ["Ga", 0.6667, 0.3333, 0.4844], ["Ga", 0.8333, 0.6667, 0.4844], ["Ga", 0.8333, 0.1667, 0.4844], ["N", 0.1667, 0.6667, 0.4708], ["N", 0.3333, 1.0, 0.4708], ["N", 0.1667, 0.1667, 0.4708], ["N", 0.3333, 0.5, 0.4708], ["N", 0.5, 0.8333, 0.4708], ["N", 0.5, 0.3333, 0.4708], ["N", 0.6667, 0.6667, 0.4708], ["N", 0.8333, 1.0, 0.4708], ["N", 0.6667, 0.1667, 0.4708], ["N", 0.8333, 0.5, 0.4708], ["N", 0.0, 0.8333, 0.4708], ["N", 1.0, 0.3333, 0.4708], ["Ga", 0.1667, 0.6667, 0.4294], ["Ga", 0.3333, 1.0, 0.4294], ["Ga", 0.1667, 0.1667, 0.4294], ["Ga", 0.3333, 0.5, 0.4294], ["Ga", 0.5, 0.8333, 0.4294], ["Ga", 0.5, 0.3333, 0.4294], ["Ga", 0.6667, 0.6667, 0.4294], ["Ga", 0.8333, 1.0, 0.4294], ["Ga", 0.6667, 0.1667, 0.4294], ["Ga", 0.8333, 0.5, 0.4294], ["Ga", 0.0, 0.8333, 0.4294], ["Ga", 1.0, 0.3333, 0.4294], ["N", 0.0, 0.5, 0.4158], ["N", 0.1667, 0.8333, 0.4158], ["N", 0.0, 0.0, 0.4158], ["N", 0.1667, 0.3333, 0.4158], ["N", 0.3333, 0.6667, 0.4158], ["N", 0.3333, 0.1667, 0.4158], ["N", 0.5, 0.5, 0.4158], ["N", 0.6667, 0.8333, 0.4158], ["N", 0.5, 0.0, 0.4158], ["N", 0.6667, 0.3333, 0.4158], ["N", 0.8333, 0.6667, 0.4158], ["N", 0.8333, 0.1667, 0.4158], ["Ga", 0.0, 0.5, 0.3743], ["Ga", 0.1667, 0.8333, 0.3743], ["Ga", 0.0, 0.0, 0.3743], ["Ga", 0.1667, 0.3333, 0.3743], ["Ga", 0.3333, 0.6667, 0.3743], ["Ga", 0.3333, 0.1667, 0.3743], ["Ga", 0.5, 0.5, 0.3743], ["Ga", 0.6667, 0.8333, 0.3743], ["Ga", 0.5, 0.0, 0.3743], ["Ga", 0.6667, 0.3333, 0.3743], ["Ga", 0.8333, 0.6667, 0.3743], ["Ga", 0.8333, 0.1667, 0.3743], ["N", 0.1667, 0.6667, 0.3608], ["N", 0.3333, 1.0, 0.3608], ["N", 0.1667, 0.1667, 0.3608], ["N", 0.3333, 0.5, 0.3608], ["N", 0.5, 0.8333, 0.3608], ["N", 0.5, 0.3333, 0.3608], ["N", 0.6667, 0.6667, 0.3608], ["N", 0.8333, 1.0, 0.3608], ["N", 0.6667, 0.1667, 0.3608], ["N", 0.8333, 0.5, 0.3608], ["N", 0.0, 0.8333, 0.3608], ["N", 1.0, 0.3333, 0.3608], ["H", 0.3333, 1.0, 0.3392], ["H", 0.1667, 0.1667, 0.3392], ["H", 0.3333, 0.5, 0.3392], ["H", 0.5, 0.8333, 0.3392], ["H", 0.6667, 0.6667, 0.3392], ["H", 0.6667, 0.1667, 0.3392], ["H", 0.8333, 0.5, 0.3392], ["H", 0.0, 0.8333, 0.3392], ["H", 1.0, 0.3333, 0.3392], ["Ga", 0.0044, 0.4961, 0.9976], ["Ga", 0.1626, 0.8243, 0.0018], ["Ga", 0.001, 0.9957, 0.0018], ["Ga", 0.1714, 0.3294, 0.999], ["Ga", 0.3363, 0.6643, 0.9995], ["Ga", 0.3305, 0.1619, 0.0009], ["Ga", 0.497, 0.4942, 0.0012], ["Ga", 0.6675, 0.8243, 0.0003], ["Ga", 0.4945, 0.9933, 0.0006], ["Ga", 0.6666, 0.3294, 0.0075], ["Ga", 0.8352, 0.662, 0.0015], ["Ga", 0.8366, 0.1637, 0.997], ["N", 0.167, 0.6599, 0.0137], ["N", 0.3293, 0.9951, 0.0143], ["N", 0.1682, 0.1651, 0.0146], ["N", 0.3333, 0.4966, 0.0139], ["N", 0.5025, 0.8305, 0.0134], ["N", 0.4988, 0.3276, 0.0146], ["N", 0.6666, 0.6582, 0.0145], ["N", 0.8309, 0.9966, 0.0129], ["N", 0.6677, 0.1614, 0.0122], ["N", 0.8374, 0.4942, 0.0136], ["N", 0.9982, 0.8278, 0.0148], ["N", 0.0016, 0.3292, 0.012], ["Ga", 0.1669, 0.6653, 0.0549], ["Ga", 0.3326, 0.9995, 0.0553], ["Ga", 0.167, 0.1673, 0.0554], ["Ga", 0.3326, 0.4995, 0.055], ["Ga", 0.5, 0.8321, 0.0548], ["Ga", 0.4982, 0.3328, 0.0562], ["Ga", 0.6666, 0.6659, 0.0554], ["Ga", 0.8328, 0.9998, 0.0545], ["Ga", 0.6674, 0.1639, 0.0553], ["Ga", 0.8363, 0.5012, 0.0558], ["Ga", 0.0002, 0.8332, 0.0557], ["Ga", 0.0005, 0.333, 0.0539], ["N", 0.0, 0.5, 0.0686], ["N", 0.1667, 0.8333, 0.0686], ["N", 0.0, 0.0, 0.0686], ["N", 0.1667, 0.3333, 0.0686], ["N", 0.3333, 0.6667, 0.0686], ["N", 0.3333, 0.1667, 0.0686], ["N", 0.5, 0.5, 0.0686], ["N", 0.6667, 0.8333, 0.0686], ["N", 0.5, 0.0, 0.0686], ["N", 0.6667, 0.3333, 0.0686], ["N", 0.8333, 0.6667, 0.0686], ["N", 0.8333, 0.1667, 0.0686], ["Ga", 0.0, 0.5, 0.11], ["Ga", 0.1667, 0.8333, 0.11], ["Ga", 0.0, 0.0, 0.11], ["Ga", 0.1667, 0.3333, 0.11], ["Ga", 0.3333, 0.6667, 0.11], ["Ga", 0.3333, 0.1667, 0.11], ["Ga", 0.5, 0.5, 0.11], ["Ga", 0.6667, 0.8333, 0.11], ["Ga", 0.5, 0.0, 0.11], ["Ga", 0.6667, 0.3333, 0.11], ["Ga", 0.8333, 0.6667, 0.11], ["Ga", 0.8333, 0.1667, 0.11], ["N", 0.1667, 0.6667, 0.1236], ["N", 0.3333, 1.0, 0.1236], ["N", 0.1667, 0.1667, 0.1236], ["N", 0.3333, 0.5, 0.1236], ["N", 0.5, 0.8333, 0.1236], ["N", 0.5, 0.3333, 0.1236], ["N", 0.6667, 0.6667, 0.1236], ["N", 0.8333, 1.0, 0.1236], ["N", 0.6667, 0.1667, 0.1236], ["N", 0.8333, 0.5, 0.1236], ["N", 0.0, 0.8333, 0.1236], ["N", 1.0, 0.3333, 0.1236], ["Ga", 0.1667, 0.6667, 0.1651], ["Ga", 0.3333, 1.0, 0.1651], ["Ga", 0.1667, 0.1667, 0.1651], ["Ga", 0.3333, 0.5, 0.1651], ["Ga", 0.5, 0.8333, 0.1651], ["Ga", 0.5, 0.3333, 0.1651], ["Ga", 0.6667, 0.6667, 0.1651], ["Ga", 0.8333, 1.0, 0.1651], ["Ga", 0.6667, 0.1667, 0.1651], ["Ga", 0.8333, 0.5, 0.1651], ["Ga", 0.0, 0.8333, 0.1651], ["Ga", 1.0, 0.3333, 0.1651], ["N", 0.0, 0.5, 0.1786], ["N", 0.1667, 0.8333, 0.1786], ["N", 0.0, 0.0, 0.1786], ["N", 0.1667, 0.3333, 0.1786], ["N", 0.3333, 0.6667, 0.1786], ["N", 0.3333, 0.1667, 0.1786], ["N", 0.5, 0.5, 0.1786], ["N", 0.6667, 0.8333, 0.1786], ["N", 0.5, 0.0, 0.1786], ["N", 0.6667, 0.3333, 0.1786], ["N", 0.8333, 0.6667, 0.1786], ["N", 0.8333, 0.1667, 0.1786], ["Ga", 0.0, 0.5, 0.2201], ["Ga", 0.1667, 0.8333, 0.2201], ["Ga", 0.0, 0.0, 0.2201], ["Ga", 0.1667, 0.3333, 0.2201], ["Ga", 0.3333, 0.6667, 0.2201], ["Ga", 0.3333, 0.1667, 0.2201], ["Ga", 0.5, 0.5, 0.2201], ["Ga", 0.6667, 0.8333, 0.2201], ["Ga", 0.5, 0.0, 0.2201], ["Ga", 0.6667, 0.3333, 0.2201], ["Ga", 0.8333, 0.6667, 0.2201], ["Ga", 0.8333, 0.1667, 0.2201], ["N", 0.1667, 0.6667, 0.2337], ["N", 0.3333, 1.0, 0.2337], ["N", 0.1667, 0.1667, 0.2337], ["N", 0.3333, 0.5, 0.2337], ["N", 0.5, 0.8333, 0.2337], ["N", 0.5, 0.3333, 0.2337], ["N", 0.6667, 0.6667, 0.2337], ["N", 0.8333, 1.0, 0.2337], ["N", 0.6667, 0.1667, 0.2337], ["N", 0.8333, 0.5, 0.2337], ["N", 0.0, 0.8333, 0.2337], ["N", 1.0, 0.3333, 0.2337], ["H", 0.3333, 1.0, 0.2553], ["H", 0.1667, 0.1667, 0.2553], ["H", 0.3333, 0.5, 0.2553], ["H", 0.5, 0.8333, 0.2553], ["H", 0.6667, 0.6667, 0.2553], ["H", 0.6667, 0.1667, 0.2553], ["H", 0.8333, 0.5, 0.2553], ["H", 0.0, 0.8333, 0.2553], ["H", 1.0, 0.3333, 0.2553], ["Hf", 0.6581, 0.6673, 0.6968], ["O", 0.5072, 0.4431, 0.6961], ["O", 0.0399, 0.3288, 0.9176], ["O", 0.835, 0.6962, 0.9113], ["La", 0.4553, 0.9703, 0.7235], ["O", 0.8027, 0.3922, 0.7414], ["O", 0.2417, 0.1829, 0.8545], ["O", 0.849, 0.1718, 0.9572], ["O", 0.4986, 0.667, 0.8371], ["O", 0.6512, 0.1344, 0.9147], ["O", 0.1148, 0.8903, 0.9159], ["Hf", 0.8059, 0.9989, 0.6599], ["O", 0.6925, 0.0782, 0.735], ["O", 0.0929, 0.7791, 0.8645], ["Hf", 0.5077, 0.1019, 0.8836], ["O", 0.4461, 0.296, 0.7993], ["Hf", 0.078, 0.3429, 0.7922], ["O", 0.2458, 0.389, 0.6769], ["Hf", 0.6303, 0.1726, 0.6568], ["O", 0.4643, 0.9804, 0.9625], ["O", 0.1416, 0.8489, 0.6322], ["O", 0.9904, 0.972, 0.8593], ["O", 0.8506, 0.9926, 0.9128], ["Hf", 0.0292, 0.0043, 0.7037], ["O", 0.8685, 0.8318, 0.7984], ["Hf", 0.3673, 0.3147, 0.9302], ["O", 0.5287, 0.2141, 0.7435], ["O", 0.0609, 0.1213, 0.7979], ["O", 0.7032, 0.9519, 0.8029], ["O", 0.3779, 0.9088, 0.9102], ["Hf", 0.6842, 0.0832, 0.7766], ["O", 0.2088, 0.4673, 0.7635], ["Hf", 0.6207, 0.3473, 0.7756], ["O", 0.0735, 0.7397, 0.7698], ["La", 0.9908, 0.6431, 0.7208], ["Hf", 0.2429, 0.9703, 0.6626], ["O", 0.1871, 0.3282, 0.9596], ["O", 0.9349, 0.1393, 0.6941], ["O", 0.1813, 0.9691, 0.8041], ["Hf", 0.3712, 0.3168, 0.6652], ["O", 0.9661, 0.026, 0.6352], ["O", 0.4922, 0.196, 0.683], ["O", 0.8416, 0.4741, 0.8492], ["Hf", 0.6378, 0.364, 0.7107], ["O", 0.5155, 0.4754, 0.8607], ["O", 0.6113, 0.0711, 0.8493], ["Hf", 0.5425, 0.8694, 0.8358], ["O", 0.8228, 0.8598, 0.6864], ["O", 0.0471, 0.4455, 0.7091], ["O", 0.089, 0.862, 0.6941], ["Hf", 0.4505, 0.6048, 0.8782], ["O", 0.8431, 0.4761, 0.9123], ["Hf", 0.0068, 0.1338, 0.9372], ["O", 0.3309, 0.9874, 0.8622], ["O", 0.4969, 0.6913, 0.6824], ["Hf", 0.996, 0.677, 0.9315], ["O", 0.498, 0.4708, 0.9625], ["La", 0.3138, 0.5385, 0.7184], ["La", 0.2675, 0.6998, 0.7826], ["Hf", 0.0394, 0.9041, 0.7716], ["O", 0.2609, 0.3735, 0.817], ["O", 0.1632, 0.1748, 0.9089], ["O", 0.6016, 0.7047, 0.7328], ["O", 0.8339, 0.6399, 0.9626], ["Hf", 0.4645, 0.8163, 0.6562], ["O", 0.3342, 0.7861, 0.8316], ["Hf", 0.1754, 0.0058, 0.8789], ["O", 0.3332, 0.4695, 0.9125], ["O", 0.2488, 0.5616, 0.871], ["O", 0.1033, 0.0481, 0.7419], ["O", 0.3267, 0.6693, 0.632], ["Hf", 0.666, 0.6251, 0.9403], ["O", 0.2987, 0.731, 0.7338], ["Hf", 0.8744, 0.2659, 0.7241], ["O", 0.339, 0.1644, 0.9615], ["La", 0.1126, 0.312, 0.8692], ["O", 0.7779, 0.5673, 0.6979], ["O", 0.7036, 0.25, 0.7997], ["O", 0.3436, 0.8757, 0.6793], ["O", 0.3749, 0.1462, 0.9085], ["O", 0.8761, 0.2737, 0.8786], ["O", 0.4894, 1.0, 0.6323], ["Hf", 0.8846, 0.9977, 0.8232], ["O", 0.8128, 0.1688, 0.6363], ["Hf", 0.2626, 0.762, 0.8739], ["O", 0.6166, 0.7154, 0.9057], ["O", 0.5714, 0.4423, 0.9149], ["Hf", 0.8196, 0.8404, 0.8839], ["O", 0.8789, 0.775, 0.7435], ["O", 0.6834, 0.5341, 0.8004], ["O", 0.7628, 0.289, 0.6901], ["Hf", 0.4831, 0.4978, 0.8163], ["O", 0.0005, 0.4984, 0.6336], ["O", 0.3374, 0.6536, 0.9609], ["La", 0.0374, 0.3672, 0.6611], ["O", 0.0147, 0.5034, 0.958], ["O", 0.2036, 0.1221, 0.6825], ["Hf", 0.6932, 0.6723, 0.7666], ["Hf", 0.7087, 0.4974, 0.8792], ["O", 0.0174, 0.0095, 0.9641], ["O", 0.6329, 0.4884, 0.7472], ["Hf", 0.2504, 0.1669, 0.8136], ["Hf", 0.1944, 0.5161, 0.9356], ["O", 0.454, 0.448, 0.6336], ["O", 0.5081, 0.625, 0.7847], ["O", 0.4832, 0.9479, 0.7755], ["O", 0.6314, 0.9981, 0.6775], ["O", 0.1485, 0.8099, 0.9629], ["La", 0.5856, 0.9052, 0.9297], ["O", 0.621, 0.2915, 0.8683], ["O", 0.6592, 0.7838, 0.9619], ["O", 0.6511, 0.8495, 0.634], ["O", 0.3227, 0.1501, 0.6352], ["O", 0.0587, 0.4954, 0.8084], ["Hf", 0.3008, 0.979, 0.9407], ["Hf", 0.7795, 0.2723, 0.8426], ["O", 0.7898, 0.6794, 0.8575], ["O", 0.9231, 0.2042, 0.829], ["O", 0.734, 0.9053, 0.8545], ["O", 0.1489, 0.6466, 0.9126], ["La", 0.9569, 0.6727, 0.825], ["Hf", 0.8442, 0.3005, 0.9192], ["O", 0.9115, 0.2282, 0.7654], ["O", 0.4803, 0.8122, 0.8782], ["O", 0.661, 0.3243, 0.632]]}, "structure_after_r2scan": {"lattice_angstrom": [[9.567, 5.524, 0.0], [-9.567, 5.524, 0.0], [0.0, 0.0, 47.2]], "sites_fractional": [["Ga", 0.002, 0.5075, 0.5957], ["Ga", 0.1644, 0.8362, 0.5949], ["Ga", 0.9957, 0.0067, 0.5974], ["Ga", 0.1673, 0.3345, 0.587], ["Ga", 0.3295, 0.6708, 0.5943], ["Ga", 0.3365, 0.1675, 0.5969], ["Ga", 0.492, 0.4928, 0.597], ["Ga", 0.6638, 0.8391, 0.5953], ["Ga", 0.4992, 0.0037, 0.5931], ["Ga", 0.6653, 0.3364, 0.5939], ["Ga", 0.8321, 0.6694, 0.5885], ["Ga", 0.8298, 0.1693, 0.5962], ["N", 0.1646, 0.6716, 0.5802], ["N", 0.3311, 0.0019, 0.5806], ["N", 0.1675, 0.1663, 0.5816], ["N", 0.3331, 0.504, 0.5805], ["N", 0.4988, 0.8355, 0.5801], ["N", 0.4974, 0.3332, 0.5806], ["N", 0.6606, 0.666, 0.583], ["N", 0.8306, 0.0039, 0.581], ["N", 0.6683, 0.1708, 0.5802], ["N", 0.8342, 0.5037, 0.5804], ["N", 0.9962, 0.8402, 0.5813], ["N", 0.9983, 0.3347, 0.5813], ["Ga", 0.1667, 0.6677, 0.5397], ["Ga", 0.3334, 0.0005, 0.5398], ["Ga", 0.1672, 0.1643, 0.5396], ["Ga", 0.3353, 0.5025, 0.539], ["Ga", 0.5, 0.8341, 0.5395], ["Ga", 0.4991, 0.3326, 0.54], ["Ga", 0.6639, 0.6666, 0.5399], ["Ga", 0.833, 0.0009, 0.5402], ["Ga", 0.667, 0.1668, 0.5396], ["Ga", 0.8334, 0.499, 0.539], ["Ga", 0.0013, 0.8359, 0.5395], ["Ga", 0.9975, 0.3329, 0.5393], ["N", 0.0, 0.5, 0.5259], ["N", 0.1667, 0.8333, 0.5259], ["N", 0.0, 0.0, 0.5259], ["N", 0.1667, 0.3333, 0.5259], ["N", 0.3333, 0.6667, 0.5259], ["N", 0.3333, 0.1667, 0.5259], ["N", 0.5, 0.5, 0.5259], ["N", 0.6667, 0.8333, 0.5259], ["N", 0.5, 0.0, 0.5259], ["N", 0.6667, 0.3333, 0.5259], ["N", 0.8333, 0.6667, 0.5259], ["N", 0.8333, 0.1667, 0.5259], ["Ga", 0.0, 0.5, 0.4844], ["Ga", 0.1667, 0.8333, 0.4844], ["Ga", 0.0, 0.0, 0.4844], ["Ga", 0.1667, 0.3333, 0.4844], ["Ga", 0.3333, 0.6667, 0.4844], ["Ga", 0.3333, 0.1667, 0.4844], ["Ga", 0.5, 0.5, 0.4844], ["Ga", 0.6667, 0.8333, 0.4844], ["Ga", 0.5, 0.0, 0.4844], ["Ga", 0.6667, 0.3333, 0.4844], ["Ga", 0.8333, 0.6667, 0.4844], ["Ga", 0.8333, 0.1667, 0.4844], ["N", 0.1667, 0.6667, 0.4708], ["N", 0.3333, 1.0, 0.4708], ["N", 0.1667, 0.1667, 0.4708], ["N", 0.3333, 0.5, 0.4708], ["N", 0.5, 0.8333, 0.4708], ["N", 0.5, 0.3333, 0.4708], ["N", 0.6667, 0.6667, 0.4708], ["N", 0.8333, 1.0, 0.4708], ["N", 0.6667, 0.1667, 0.4708], ["N", 0.8333, 0.5, 0.4708], ["N", 0.0, 0.8333, 0.4708], ["N", 1.0, 0.3333, 0.4708], ["Ga", 0.1667, 0.6667, 0.4294], ["Ga", 0.3333, 1.0, 0.4294], ["Ga", 0.1667, 0.1667, 0.4294], ["Ga", 0.3333, 0.5, 0.4294], ["Ga", 0.5, 0.8333, 0.4294], ["Ga", 0.5, 0.3333, 0.4294], ["Ga", 0.6667, 0.6667, 0.4294], ["Ga", 0.8333, 1.0, 0.4294], ["Ga", 0.6667, 0.1667, 0.4294], ["Ga", 0.8333, 0.5, 0.4294], ["Ga", 0.0, 0.8333, 0.4294], ["Ga", 1.0, 0.3333, 0.4294], ["N", 0.0, 0.5, 0.4158], ["N", 0.1667, 0.8333, 0.4158], ["N", 0.0, 0.0, 0.4158], ["N", 0.1667, 0.3333, 0.4158], ["N", 0.3333, 0.6667, 0.4158], ["N", 0.3333, 0.1667, 0.4158], ["N", 0.5, 0.5, 0.4158], ["N", 0.6667, 0.8333, 0.4158], ["N", 0.5, 0.0, 0.4158], ["N", 0.6667, 0.3333, 0.4158], ["N", 0.8333, 0.6667, 0.4158], ["N", 0.8333, 0.1667, 0.4158], ["Ga", 0.0, 0.5, 0.3743], ["Ga", 0.1667, 0.8333, 0.3743], ["Ga", 0.0, 0.0, 0.3743], ["Ga", 0.1667, 0.3333, 0.3743], ["Ga", 0.3333, 0.6667, 0.3743], ["Ga", 0.3333, 0.1667, 0.3743], ["Ga", 0.5, 0.5, 0.3743], ["Ga", 0.6667, 0.8333, 0.3743], ["Ga", 0.5, 0.0, 0.3743], ["Ga", 0.6667, 0.3333, 0.3743], ["Ga", 0.8333, 0.6667, 0.3743], ["Ga", 0.8333, 0.1667, 0.3743], ["N", 0.1667, 0.6667, 0.3608], ["N", 0.3333, 1.0, 0.3608], ["N", 0.1667, 0.1667, 0.3608], ["N", 0.3333, 0.5, 0.3608], ["N", 0.5, 0.8333, 0.3608], ["N", 0.5, 0.3333, 0.3608], ["N", 0.6667, 0.6667, 0.3608], ["N", 0.8333, 1.0, 0.3608], ["N", 0.6667, 0.1667, 0.3608], ["N", 0.8333, 0.5, 0.3608], ["N", 0.0, 0.8333, 0.3608], ["N", 1.0, 0.3333, 0.3608], ["H", 0.3333, 1.0, 0.3392], ["H", 0.1667, 0.1667, 0.3392], ["H", 0.3333, 0.5, 0.3392], ["H", 0.5, 0.8333, 0.3392], ["H", 0.6667, 0.6667, 0.3392], ["H", 0.6667, 0.1667, 0.3392], ["H", 0.8333, 0.5, 0.3392], ["H", 0.0, 0.8333, 0.3392], ["H", 1.0, 0.3333, 0.3392], ["Ga", 0.0065, 0.4988, 0.9971], ["Ga", 0.1648, 0.8277, 0.0013], ["Ga", 0.0028, 0.9986, 0.0012], ["Ga", 0.1739, 0.3326, 0.9987], ["Ga", 0.338, 0.6671, 0.9994], ["Ga", 0.3323, 0.1649, 0.0005], ["Ga", 0.4995, 0.4976, 0.0008], ["Ga", 0.6691, 0.8277, 0.9999], ["Ga", 0.4964, 0.996, 0.0003], ["Ga", 0.6681, 0.3318, 0.007], ["Ga", 0.837, 0.6648, 0.001], ["Ga", 0.8395, 0.167, 0.9968], ["N", 0.1684, 0.6628, 0.0135], ["N", 0.3313, 0.998, 0.0141], ["N", 0.1699, 0.1676, 0.0145], ["N", 0.3357, 0.4996, 0.0139], ["N", 0.504, 0.8331, 0.0135], ["N", 0.5006, 0.3304, 0.0144], ["N", 0.6689, 0.6616, 0.0142], ["N", 0.833, 0.9994, 0.0129], ["N", 0.6699, 0.1641, 0.0123], ["N", 0.8391, 0.497, 0.0133], ["N", 0.0, 0.8306, 0.0145], ["N", 0.0042, 0.3324, 0.012], ["Ga", 0.167, 0.6657, 0.0546], ["Ga", 0.3326, 0.9997, 0.0551], ["Ga", 0.167, 0.1675, 0.0551], ["Ga", 0.3328, 0.4998, 0.0548], ["Ga", 0.5003, 0.8325, 0.0547], ["Ga", 0.4983, 0.333, 0.0559], ["Ga", 0.6669, 0.6664, 0.0551], ["Ga", 0.833, 0.0001, 0.0543], ["Ga", 0.6676, 0.1642, 0.0551], ["Ga", 0.8365, 0.5016, 0.0554], ["Ga", 0.0003, 0.8336, 0.0554], ["Ga", 0.001, 0.3334, 0.0537], ["N", 0.0, 0.5, 0.0686], ["N", 0.1667, 0.8333, 0.0686], ["N", 0.0, 0.0, 0.0686], ["N", 0.1667, 0.3333, 0.0686], ["N", 0.3333, 0.6667, 0.0686], ["N", 0.3333, 0.1667, 0.0686], ["N", 0.5, 0.5, 0.0686], ["N", 0.6667, 0.8333, 0.0686], ["N", 0.5, 0.0, 0.0686], ["N", 0.6667, 0.3333, 0.0686], ["N", 0.8333, 0.6667, 0.0686], ["N", 0.8333, 0.1667, 0.0686], ["Ga", 0.0, 0.5, 0.11], ["Ga", 0.1667, 0.8333, 0.11], ["Ga", 0.0, 0.0, 0.11], ["Ga", 0.1667, 0.3333, 0.11], ["Ga", 0.3333, 0.6667, 0.11], ["Ga", 0.3333, 0.1667, 0.11], ["Ga", 0.5, 0.5, 0.11], ["Ga", 0.6667, 0.8333, 0.11], ["Ga", 0.5, 0.0, 0.11], ["Ga", 0.6667, 0.3333, 0.11], ["Ga", 0.8333, 0.6667, 0.11], ["Ga", 0.8333, 0.1667, 0.11], ["N", 0.1667, 0.6667, 0.1236], ["N", 0.3333, 1.0, 0.1236], ["N", 0.1667, 0.1667, 0.1236], ["N", 0.3333, 0.5, 0.1236], ["N", 0.5, 0.8333, 0.1236], ["N", 0.5, 0.3333, 0.1236], ["N", 0.6667, 0.6667, 0.1236], ["N", 0.8333, 1.0, 0.1236], ["N", 0.6667, 0.1667, 0.1236], ["N", 0.8333, 0.5, 0.1236], ["N", 0.0, 0.8333, 0.1236], ["N", 1.0, 0.3333, 0.1236], ["Ga", 0.1667, 0.6667, 0.1651], ["Ga", 0.3333, 1.0, 0.1651], ["Ga", 0.1667, 0.1667, 0.1651], ["Ga", 0.3333, 0.5, 0.1651], ["Ga", 0.5, 0.8333, 0.1651], ["Ga", 0.5, 0.3333, 0.1651], ["Ga", 0.6667, 0.6667, 0.1651], ["Ga", 0.8333, 1.0, 0.1651], ["Ga", 0.6667, 0.1667, 0.1651], ["Ga", 0.8333, 0.5, 0.1651], ["Ga", 0.0, 0.8333, 0.1651], ["Ga", 1.0, 0.3333, 0.1651], ["N", 0.0, 0.5, 0.1786], ["N", 0.1667, 0.8333, 0.1786], ["N", 0.0, 0.0, 0.1786], ["N", 0.1667, 0.3333, 0.1786], ["N", 0.3333, 0.6667, 0.1786], ["N", 0.3333, 0.1667, 0.1786], ["N", 0.5, 0.5, 0.1786], ["N", 0.6667, 0.8333, 0.1786], ["N", 0.5, 0.0, 0.1786], ["N", 0.6667, 0.3333, 0.1786], ["N", 0.8333, 0.6667, 0.1786], ["N", 0.8333, 0.1667, 0.1786], ["Ga", 0.0, 0.5, 0.2201], ["Ga", 0.1667, 0.8333, 0.2201], ["Ga", 0.0, 0.0, 0.2201], ["Ga", 0.1667, 0.3333, 0.2201], ["Ga", 0.3333, 0.6667, 0.2201], ["Ga", 0.3333, 0.1667, 0.2201], ["Ga", 0.5, 0.5, 0.2201], ["Ga", 0.6667, 0.8333, 0.2201], ["Ga", 0.5, 0.0, 0.2201], ["Ga", 0.6667, 0.3333, 0.2201], ["Ga", 0.8333, 0.6667, 0.2201], ["Ga", 0.8333, 0.1667, 0.2201], ["N", 0.1667, 0.6667, 0.2337], ["N", 0.3333, 1.0, 0.2337], ["N", 0.1667, 0.1667, 0.2337], ["N", 0.3333, 0.5, 0.2337], ["N", 0.5, 0.8333, 0.2337], ["N", 0.5, 0.3333, 0.2337], ["N", 0.6667, 0.6667, 0.2337], ["N", 0.8333, 1.0, 0.2337], ["N", 0.6667, 0.1667, 0.2337], ["N", 0.8333, 0.5, 0.2337], ["N", 0.0, 0.8333, 0.2337], ["N", 1.0, 0.3333, 0.2337], ["H", 0.3333, 1.0, 0.2553], ["H", 0.1667, 0.1667, 0.2553], ["H", 0.3333, 0.5, 0.2553], ["H", 0.5, 0.8333, 0.2553], ["H", 0.6667, 0.6667, 0.2553], ["H", 0.6667, 0.1667, 0.2553], ["H", 0.8333, 0.5, 0.2553], ["H", 0.0, 0.8333, 0.2553], ["H", 1.0, 0.3333, 0.2553], ["Hf", 0.6723, 0.682, 0.6963], ["O", 0.5262, 0.4599, 0.6956], ["O", 0.0473, 0.3381, 0.9177], ["O", 0.8433, 0.7102, 0.9111], ["La", 0.4742, 0.9972, 0.7224], ["O", 0.8242, 0.4115, 0.741], ["O", 0.2552, 0.1979, 0.8537], ["O", 0.8543, 0.1788, 0.9573], ["O", 0.5097, 0.6846, 0.8368], ["O", 0.6606, 0.1519, 0.9149], ["O", 0.1242, 0.902, 0.9152], ["Hf", 0.8205, 0.0145, 0.6602], ["O", 0.7119, 0.0987, 0.7349], ["O", 0.105, 0.7954, 0.8633], ["Hf", 0.5188, 0.1196, 0.8834], ["O", 0.4677, 0.3262, 0.7977], ["Hf", 0.0968, 0.3736, 0.7925], ["O", 0.2611, 0.402, 0.679], ["Hf", 0.6444, 0.1877, 0.6568], ["O", 0.4709, 0.9889, 0.9623], ["O", 0.143, 0.8526, 0.6321], ["O", 0.002, 0.9889, 0.8592], ["O", 0.8568, 0.0066, 0.9122], ["Hf", 0.0351, 0.0108, 0.7061], ["O", 0.886, 0.8562, 0.7982], ["Hf", 0.3751, 0.326, 0.93], ["O", 0.5512, 0.2419, 0.7433], ["O", 0.0772, 0.1338, 0.7978], ["O", 0.7191, 0.9772, 0.8031], ["O", 0.3879, 0.9227, 0.9097], ["Hf", 0.6996, 0.1057, 0.7763], ["O", 0.2279, 0.5009, 0.7644], ["Hf", 0.6451, 0.3758, 0.7751], ["O", 0.0736, 0.7607, 0.7706], ["La", 0.012, 0.6621, 0.7216], ["Hf", 0.2423, 0.9755, 0.6626], ["O", 0.1927, 0.3351, 0.9595], ["O", 0.9475, 0.1512, 0.6942], ["O", 0.2226, 0.005, 0.8003], ["Hf", 0.3803, 0.3234, 0.6667], ["O", 0.9764, 0.0423, 0.6341], ["O", 0.5096, 0.2155, 0.6832], ["O", 0.8502, 0.4884, 0.8493], ["Hf", 0.6606, 0.3866, 0.7098], ["O", 0.5279, 0.4926, 0.8598], ["O", 0.6247, 0.0875, 0.8499], ["Hf", 0.5575, 0.8872, 0.8357], ["O", 0.8349, 0.8713, 0.6846], ["O", 0.0657, 0.4647, 0.7089], ["O", 0.0963, 0.8711, 0.6945], ["Hf", 0.461, 0.6198, 0.8776], ["O", 0.8515, 0.4895, 0.9117], ["Hf", 0.0131, 0.1433, 0.9369], ["O", 0.3432, 0.0027, 0.8621], ["O", 0.5089, 0.7065, 0.6824], ["Hf", 0.0031, 0.6896, 0.9308], ["O", 0.5048, 0.4793, 0.9623], ["La", 0.3304, 0.5613, 0.7191], ["La", 0.2765, 0.735, 0.782], ["Hf", 0.0628, 0.9437, 0.7721], ["O", 0.278, 0.3955, 0.8158], ["O", 0.1698, 0.1848, 0.9085], ["O", 0.6196, 0.7238, 0.7322], ["O", 0.8383, 0.6468, 0.9622], ["Hf", 0.4779, 0.8318, 0.6563], ["O", 0.3498, 0.8061, 0.8314], ["Hf", 0.1873, 0.0219, 0.8784], ["O", 0.3393, 0.4796, 0.9119], ["O", 0.2591, 0.5756, 0.8704], ["O", 0.1383, 0.0834, 0.7417], ["O", 0.3397, 0.685, 0.632], ["Hf", 0.6723, 0.6357, 0.9396], ["O", 0.304, 0.7553, 0.7329], ["Hf", 0.8938, 0.2848, 0.7244], ["O", 0.3432, 0.1718, 0.9613], ["La", 0.1249, 0.3259, 0.8694], ["O", 0.7992, 0.5881, 0.6969], ["O", 0.7203, 0.272, 0.7996], ["O", 0.3567, 0.8951, 0.6783], ["O", 0.3831, 0.1589, 0.9084], ["O", 0.886, 0.2902, 0.8787], ["O", 0.5079, 0.0145, 0.6316], ["Hf", 0.8995, 0.0192, 0.8232], ["O", 0.8246, 0.183, 0.636], ["Hf", 0.2734, 0.7775, 0.8731], ["O", 0.6257, 0.7283, 0.9054], ["O", 0.5778, 0.4541, 0.9144], ["Hf", 0.8309, 0.8552, 0.8833], ["O", 0.9054, 0.8342, 0.7409], ["O", 0.7085, 0.5615, 0.8], ["O", 0.7808, 0.3054, 0.6897], ["Hf", 0.5048, 0.5238, 0.8152], ["O", 0.016, 0.5074, 0.6329], ["O", 0.34, 0.6595, 0.961], ["La", 0.054, 0.3818, 0.6619], ["O", 0.0179, 0.5074, 0.9575], ["O", 0.2082, 0.1288, 0.6824], ["Hf", 0.7204, 0.7047, 0.7658], ["Hf", 0.718, 0.5116, 0.8785], ["O", 0.0179, 0.0146, 0.9636], ["O", 0.6713, 0.5231, 0.7464], ["Hf", 0.2736, 0.1945, 0.8127], ["Hf", 0.2003, 0.5263, 0.9348], ["O", 0.4507, 0.4481, 0.6336], ["O", 0.5389, 0.6563, 0.7844], ["O", 0.4995, 0.9718, 0.7742], ["O", 0.6439, 0.0128, 0.6775], ["O", 0.1551, 0.8191, 0.9624], ["La", 0.5974, 0.9204, 0.9288], ["O", 0.6275, 0.3064, 0.8671], ["O", 0.6636, 0.7928, 0.9616], ["O", 0.6627, 0.8635, 0.6339], ["O", 0.3307, 0.1551, 0.6355], ["O", 0.0695, 0.5221, 0.8076], ["Hf", 0.3086, 0.9886, 0.9402], ["Hf", 0.7902, 0.2875, 0.8426], ["O", 0.798, 0.6943, 0.8572], ["O", 0.943, 0.2278, 0.8291], ["O", 0.7465, 0.9201, 0.854], ["O", 0.1564, 0.6582, 0.9124], ["La", 0.9619, 0.685, 0.8234], ["Hf", 0.8536, 0.3153, 0.9192], ["O", 0.9325, 0.2514, 0.7657], ["O", 0.4916, 0.8262, 0.8781], ["O", 0.6693, 0.3366, 0.6316]]}, "definitions": "The barrier for holes is the channel's valence edge less the insulator's, and that for electrons is the insulator's conduction edge less the channel's. By our own rule, the glass's valence edge passes over one filled level for every 20 anions, which in oxides usually puts it 0.2 to 0.7 eV under the highest, and with nitrogen can put it further. Its conduction edge passes over up to as many empty levels that are spread over fewer than ten atoms.", "run_times": ["r²SCAN and HSE06 on the channel's crystal (4 atoms): 11 s on 16 vCPUs (Intel Xeon).", "melt, quench and vibrations of the glass with PET-MAD, 6 runs (87 atoms): 775 to 842 s each on 4 vCPUs (Intel Xeon).", "r²SCAN relaxation of the glass in the DFT code, 6 runs (87 atoms): 113 to 552 s each on 16 vCPUs (AMD EPYC, Intel Xeon).", "levels of the glass in the DFT code, once with HSE06 and twice with dielectric-dependent PBE0, 6 runs (87 atoms): 281 to 565 s each on 16 vCPUs (AMD EPYC).", "melt and quench of the insulator on the channel with PET-MAD, 10 runs (293 atoms): 813 to 1,729 s each on 16 vCPUs (AMD EPYC, Intel Xeon).", "r²SCAN relaxation of the stack in the DFT code, 10 runs (383 atoms): 530 to 1,262 s each on 16 vCPUs (AMD EPYC, Intel Xeon)."]}